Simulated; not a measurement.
{"formula": "ZrBi4", "space_group": "I-42m", "property": "electric field gradients and quadrupole couplings", "method": {"name": "r²SCAN+rVV10", "program": "dft", "known_error": "In our tests on 74 crystals, 83 quadrupole couplings of various elements lay typically 10% from the measured ones, and within 25% four times in five, though small ones can be far off."}, "notes": ["The gradients are for atoms at rest. Vzz is the tensor's principal value of largest size. A coupling is the size of eQVzz/h, for the isotope's tabulated quadrupole moment Q (Stone, IAEA, INDC(NDS)-0833, 2021, and for Bi arXiv:2503.19488). The gradients are calculated with harder PAW data than usual, which can change the gradients at elements other than Bi by about a tenth.", "Spin–orbit coupling is left out, which can move the gradients at and beside Bi. In our tests it moved some heavy elements' by next to nothing, and Bi's in Bi₂Se₃ by over half."], "caution": "Some of these results are doubtful; see the notes after them.", "structure": {"cell": {"a": 6.516, "c": 7.089}, "sites": [["Zr", "2a", 0, 0, 0], ["Bi", "8i", 0.1912, 0.1912, 0.3555]], "relaxed_in": "r²SCAN+rVV10", "starting_structure": "a calculated one from the Alexandria database"}, "values": {"sites": {"Zr": {"Vzz_1e21_V_per_m2": -4.17, "asymmetry": 0.0, "isotope": "91Zr", "quadrupole_coupling_size_MHz": 17.8, "highest_NQR_line_MHz": 5.33}, "Bi": {"Vzz_1e21_V_per_m2": -81.2, "asymmetry": 0.11, "Vzz_axis": "at 23° to its shortest bond (to Zr)", "isotope": "209Bi", "quadrupole_coupling_size_MHz": 829, "highest_NQR_line_MHz": 138}}}, "ground_state": {"method": "r²SCAN+rVV10", "program": "dft", "energy_above_hull_meV_per_atom": 116, "magnetic_order": "none"}, "notes_on_the_results": {"notes": ["Among the atoms of Bi, Vzz lies along 4 different directions.", "By Löwdin's projections, Bi's p orbital along the axis of Vzz holds 1.27 electrons, and the two across it 0.99 each on average. These counts move charge from anions to cations, so they compare only between sites with like neighbours, and to about 0.03 electron. In our tests such counts followed large changes of a gradient, but not always those of about 10%.", "At Zr, a coarser mesh of k-points may change the gradient by up to a quarter, or by 0.04 × 10²¹ V/m² where it is small."]}, "run_times": {"this_property": ["r²SCAN+rVV10 single point with electric field gradients (5 atoms, 14×14×14 k-mesh, 800 eV cutoff): 21 s on 16 vCPUs (AMD EPYC).", "r²SCAN+rVV10 single point with electric field gradients (5 atoms, 11×11×11 k-mesh, 800 eV cutoff): 97 s on 4 vCPUs (Intel Xeon).", "r²SCAN+rVV10 single point (5 atoms, 576 k-points): 28 s on 4 vCPUs (Intel Xeon).", "Together these used 14 vCPU-minutes."]}}